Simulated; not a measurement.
{"formula": "MnMoO4", "space_group": "Cmcm", "property": "altermagnetism and spin splitting", "method": {"name": "r²SCAN+U (U = 1.7 eV on Mn and 2.7 eV on Mo)", "program": "dft", "known_error": "Its classing of a given order agreed with a second analysis for all 137 antiferromagnets in our tests, so it is as sure as the calculated order and structure."}, "notes": ["The remaining notes are on the crystal's structure and ground state.", "In our tests on oxides of divalent Mn or Ni, the gap in r²SCAN with a U was mostly too narrow, by up to 1.8 eV.", "r²SCAN+U can choose the wrong magnetic order, or give one to a crystal that really has none."], "structure": {"cell": {"a": 5.853, "b": 8.766, "c": 6.599}, "sites": [["Mn", "4a", 0, 0, 0], ["Mo", "4c", 0, 0.3559, 0.25], ["O", "8f", 0, 0.2392, 0.0362], ["O", "8g", 0.2466, 0.9733, 0.25]], "relaxed_in": "r²SCAN+U (U = 1.7 eV on Mn and 2.7 eV on Mo)", "starting_structure": "a calculated one from the Open Quantum Materials Database"}, "values": {"is_altermagnet": false, "largest_spin_moment_within_a_sphere_μB": 4.18, "best_other_order_less_best_altermagnet_meV_per_magnetic_atom": -2.8}, "ground_state": {"method": "r²SCAN+U", "program": "dft", "energy_above_hull_meV_per_atom": 20, "magnetic_order": "antiferromagnetic"}, "notes_on_the_results": {"notes": ["In the calculated order, spins are opposed in all of the Mn–Mn pairs at 3.30 Å. The real crystal's pattern can be another.", "It isn't an altermagnet, since a translation takes one spin's atoms to the other's, which makes the two spins' bands the same at every k-point. Of the orders that were searched, the best altermagnet lies 2.8 meV per Mn higher. That compares the best order of each sort on the structure and k-points of the search's rougher runs, and so leaves out what each gains by relaxing.", "The remaining notes are on the crystal's structure and ground state.", "The crystal lies 20 meV per atom above another structure of this formula, one from the Materials Project in space group P2/c."]}}